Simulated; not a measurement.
{"formula": "SrCaPd4Sn2", "space_group": "P-6m2", "property": "plasma frequency and Fermi velocity", "method": {"name": "r²SCAN", "program": "The DFT code and BoltzTraP2 26.3.1", "known_error": "In our tests on 28 metals, its plasma frequencies missed the measured ones by 13% in the median and were mostly too high, most of all in the magnets Fe and FeSn, at 1.7 and 2.6 times the measured."}, "notes": ["BoltzTraP2 interpolated the bands from 640 irreducible k-points. The sums over the Fermi surface are at 300 K, without spin–orbit coupling. The plasma frequency is Drude's, unscreened. All electrons are taken to have one mean free path λ, which isn't calculated. Correlations that make electrons heavier are left out."], "values": {"plasma_frequency_eV": 5.62, "rms_fermi_velocity_1e5_m_per_s": 7.42, "resistivity_times_mean_free_path_1e-16_ohm_m2": 12.2, "lowest_plasma_frequency_eV": 3.78, "highest_plasma_frequency_eV": 6.35, "resistivity_times_mean_free_path_along_best_axis_1e-16_ohm_m2": 9.98, "resistivity_times_mean_free_path_along_worst_axis_1e-16_ohm_m2": 21.6}, "structure": {"cell": {"a": 4.592, "c": 9.77}, "sites": [["Sr", "1a", 0, 0, 0], ["Ca", "1d", "1/3", "2/3", 0.5], ["Pd", "2g", 0, 0, 0.3223], ["Pd", "2h", "1/3", "2/3", 0.2043], ["Sn", "2i", "2/3", "1/3", 0.2635]], "relaxed_in": "r²SCAN", "starting_structure": "a calculated one from the Open Quantum Materials Database"}, "ground_state": {"method": "r²SCAN", "program": "dft", "energy_above_hull_meV_per_atom": 20, "magnetic_order": "none"}, "notes_on_the_results": {"notes": ["The plasma frequency is 6.35 eV in the ab plane and 3.78 along c, with a root mean square of 5.62. On their own k-mesh, these sums have 0.49 states per eV and atom at the Fermi level.", "The resistivity times λ is 9.98 × 10⁻¹⁶ Ω m² in the ab plane and 21.6 along c, with a harmonic mean of 12.2."]}, "run_times": {"this_property": ["r²SCAN single point with band energies, 2 runs (8 atoms, 324 k-points): 26 s (bands at 42 k-points) and 39 s (bands at 96 k-points) on 4 vCPUs (AMD EPYC).", "r²SCAN single point with band energies, 5 runs (8 atoms, 324 k-points): from 19 s (bands at 264 k-points) to 32 s (bands at 320 k-points) on 16 vCPUs (AMD EPYC), summing to 2.2 min.", "BoltzTraP2, band interpolation and Boltzmann transport, 4 runs (8 atoms, 5 bands): from 7 s (96 irreducible k-points) to 13 s (640 irreducible k-points) on 4 vCPUs (AMD EPYC), summing to 38 s.", "Together these used 43 vCPU-minutes."]}}